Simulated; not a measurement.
{"material": "amorphous SiO₂/largely crystalline HfO₂ with an oxide layer of Pa", "family": "dipole layers between amorphous silica and largely crystalline hafnia", "design": {"dopant": "Pa", "codopant": null, "share": 50}, "added_cations_1e14_per_cm2": {"Pa": 7.26}, "method": "Learned potentials made this structure. NEP89 quenched the two films, and PET-MAD relaxed them, and then, with every mass set to 25 u, melted the middle of the stack at 5000 K, held it at 3200 K for 4.5 ps, cooled it to 1400 K in 9 ps and then to 100 K, and relaxed it. r²SCAN at 500 eV (PAW, Γ point, dipole correction) then relaxed it for up to 12 steps, towards 0.12 eV/Å. Atoms tagged 0 stayed where the potentials put them, and those tagged 2 moved as one body. The undoped stacks' and crystalline oxides' values were calculated beforehand in the DFT code, with the same PAW files. A threshold shift is the vacuum step of a blank, which is the same stack with a layer of HfO₂, less this stack's.", "check_against_measurements": "This method missed its check: for six elements, differences between mean shifts were 0.32 V off, where 0.25 was allowed and predicting no change gives 0.44. That supports a large change's direction, and not its size. The other quantities are unchecked. No measured shift was compared for Pa.", "limits": "There is no silicon channel, gate metal or fixed charge, and the layer was put at the interface by hand. The potentials have no explicit long-range electrostatics. PET-MAD's energies favour large dipoles more than r²SCAN's do, so it probably exaggerates differences between layers. The slab's free faces can set its gap. The melt's height is fixed by an assumed volume for each oxide, which the added thickness mostly repeats.", "note": "This is one small glass. Its step scatters from glass to glass by 0.6 to 1.2 V, depending on the layer, so only the mean of many is a prediction. A state's shares are as the DFT code divides it among the atoms, and another division would give other shares.", "zero_of_the_shifts": "The blank only adds HfO₂ to HfO₂, which should shift nothing, yet its vacuum step lies 0.26 ± 0.05 V from that of the stack with no layer, for an unknown cause. So the zero of these shifts is unsure by about that much, and those from the blank were mostly more negative than the measured ones.", "threshold_shift_of_all_cells_V": {"mean": -0.263, "standard_error": 0.056, "cells": 127, "mean_from_the_stack_with_no_layer": 0.001}, "r2SCAN": {"vacuum_step_hafnia_less_silica_eV": -0.539, "slab_gap_eV": 2.142, "highest_filled_state_shares": {"O": 0.94, "Si": 0.0, "Hf": 0.05, "Pa": 0.01}, "lowest_empty_state_shares": {"O": 0.1, "Si": 0.01, "Hf": 0.0, "Pa": 0.89}, "threshold_shift_V": -0.606, "largest_force_left_eV_per_angstrom": 0.352, "dopants": {"Pa": {"effective_coordination_number": 5.67, "oxygen_bond_angstrom": 2.188, "share_of_its_oxygens_on_Si": 0.31, "share_of_its_oxygens_on_Hf": 0.67}}, "Si_O_Si_bridges": 40, "oxygens_on_one_Si": 16, "O_O_bonds": 0}, "structure_from_the_learned_potentials": {"cell_angstrom": [10.5, 10.5, 30.0], "elements": "O O O O O O O O O Si O O Si Si O Si Si Si O O O O O O O Si O O O O O Si O O O O O O O O O O Si Si Si O Si O O O Si O O O Si Si O O Si Si Si O Si O Si Si O O Si O Si Si O Hf O O Hf Hf Hf O O Hf Hf O O O O Hf O O O O Hf Hf Hf Hf Hf O O O O Hf Hf O O O Hf O Hf O O O Hf Hf O O Hf O O Hf O Hf O O O Hf Hf O O O O O O Hf O O O O O O O O O O Pa O O O O Pa O Pa Pa O O O O O O O Pa Pa O O Pa O O Pa O O O O", "tags": "0110111011010100010100100010011100100001110011011111110100010000010011112111221212211112112211111122211222221222112122222212122111112212221211111111111111111111111111111111", "positions_angstrom": [[2.528, 2.356, 7.915], [1.566, 6.075, 10.707], [9.657, 10.454, 14.732], [9.384, 2.866, 5.642], [4.06, 7.572, 14.918], [8.809, 2.371, 11.476], [10.459, 10.478, 17.159], [5.701, 1.542, 8.3], [5.596, 3.392, 12.38], [1.64, 7.523, 10.082], [9.777, 0.232, 5.912], [0.689, 2.472, 10.274], [1.121, 2.605, 8.689], [4.742, 3.337, 10.994], [4.651, 5.591, 5.372], [5.046, 5.304, 8.527], [5.757, 1.38, 6.687], [10.372, 9.743, 9.714], [10.267, 6.33, 7.728], [4.787, 1.653, 10.662], [6.161, 8.542, 8.03], [0.676, 4.146, 8.532], [4.726, 4.442, 14.728], [8.3, 8.687, 6.36], [2.06, 7.514, 8.513], [2.782, 2.344, 6.296], [1.58, 1.385, 15.411], [6.246, 7.569, 5.587], [6.214, 5.723, 7.495], [9.572, 10.43, 10.931], [0.172, 8.224, 10.192], [9.997, 3.434, 11.008], [2.756, 3.814, 5.608], [6.211, 10.37, 6.213], [5.073, 9.761, 9.904], [10.495, 1.789, 7.847], [9.468, 9.701, 8.366], [2.093, 6.323, 6.203], [4.251, 1.66, 6.074], [7.346, 0.854, 9.917], [1.33, 10.469, 9.578], [6.984, 8.29, 10.762], [6.706, 8.83, 6.533], [8.045, 3.649, 6.228], [4.27, 7.865, 13.334], [1.379, 6.664, 14.038], [3.29, 5.213, 6.191], [8.284, 8.548, 13.417], [7.305, 0.048, 12.257], [5.039, 6.773, 9.462], [0.503, 0.159, 15.685], [5.321, 4.162, 9.683], [5.792, 8.324, 13.01], [0.146, 4.133, 12.272], [1.117, 7.121, 7.242], [5.379, 3.15, 13.997], [1.428, 1.684, 5.647], [7.371, 4.934, 5.4], [9.78, 4.975, 8.494], [8.296, 0.862, 11.227], [6.162, 5.963, 5.889], [6.855, 2.518, 6.252], [9.676, 9.382, 6.796], [8.59, 4.231, 7.668], [10.389, 1.69, 6.216], [5.821, 8.212, 9.581], [3.717, 4.89, 7.721], [0.492, 8.458, 6.55], [7.116, 8.904, 12.338], [9.338, 4.635, 10.046], [5.774, 0.768, 9.688], [8.805, 9.054, 14.896], [3.524, 9.117, 24.628], [3.638, 3.656, 18.884], [0.056, 0.196, 20.941], [3.768, 6.592, 12.522], [1.775, 2.716, 24.197], [1.776, 7.965, 24.195], [8.909, 6.835, 20.424], [7.027, 6.676, 24.564], [7.077, 4.487, 17.278], [3.524, 5.301, 23.097], [5.275, 7.964, 24.196], [9.411, 2.856, 16.841], [2.04, 3.944, 14.217], [2.915, 5.371, 16.415], [3.817, 1.304, 18.856], [0.029, 0.052, 23.097], [7.115, 8.029, 20.267], [10.481, 5.5, 20.997], [0.023, 3.867, 24.621], [5.274, 9.432, 22.808], [1.897, 1.282, 20.429], [5.179, 1.092, 20.384], [3.12, 0.223, 14.64], [3.597, 9.738, 18.193], [0.044, 9.391, 18.876], [9.751, 7.817, 15.431], [0.026, 6.677, 24.564], [3.526, 1.427, 24.57], [1.776, 4.181, 22.806], [6.849, 4.368, 19.33], [3.044, 3.319, 15.797], [8.777, 9.436, 22.804], [1.777, 1.454, 22.616], [8.778, 6.706, 22.61], [8.775, 2.714, 24.19], [0.026, 9.119, 24.622], [8.862, 1.327, 20.449], [7.022, 3.865, 24.617], [5.272, 1.452, 22.61], [7.026, 1.426, 24.561], [7.218, 9.281, 18.223], [1.748, 6.564, 20.477], [5.275, 6.704, 22.612], [8.016, 2.715, 19.212], [5.273, 2.715, 24.191], [8.774, 4.184, 22.803], [8.781, 1.456, 22.608], [0.025, 5.3, 23.095], [1.778, 6.703, 22.612], [7.025, 0.049, 23.095], [0.154, 7.943, 20.373], [3.525, 3.868, 24.623], [8.724, 10.354, 19.113], [7.024, 5.301, 23.095], [3.525, 0.05, 23.101], [3.583, 5.71, 21.006], [2.115, 0.908, 12.701], [3.562, 9.374, 13.115], [3.531, 0.184, 21.096], [1.994, 3.085, 17.569], [1.778, 9.429, 22.804], [8.776, 7.967, 24.192], [3.939, 10.337, 16.36], [3.525, 6.676, 24.567], [0.026, 1.426, 24.567], [5.273, 4.182, 22.801], [3.23, 8.041, 20.037], [7.026, 9.117, 24.621], [7.04, 0.524, 20.981], [5.016, 5.365, 18.828], [2.774, 2.998, 20.525], [8.974, 7.945, 18.409], [2.081, 5.094, 12.55], [4.199, 2.011, 14.384], [5.37, 9.637, 19.208], [3.988, 7.745, 17.537], [6.76, 2.655, 14.685], [8.385, 6.527, 16.784], [1.828, 10.279, 19.015], [7.367, 2.382, 16.733], [5.114, 7.211, 20.247], [0.127, 2.425, 19.77], [1.204, 7.972, 17.762], [10.396, 5.526, 16.702], [6.543, 7.32, 17.8], [6.905, 6.297, 15.393], [6.69, 0.694, 17.537], [4.64, 3.258, 17.104], [4.933, 6.198, 16.42], [2.809, 0.025, 11.168], [1.824, 5.18, 19.016], [7.053, 5.537, 20.941], [1.479, 7.187, 15.927], [8.772, 5.408, 18.953], [7.732, 9.107, 16.134], [0.116, 3.966, 18.272], [1.542, 9.436, 15.211], [5.454, 3.043, 19.932], [3.214, 3.639, 11.259], [2.735, 8.494, 10.781]]}, "structure_after_r2SCAN": {"cell_angstrom": [10.5, 10.5, 30.0], "elements": "O O O O O O O O O Si O O Si Si O Si Si Si O O O O O O O Si O O O O O Si O O O O O O O O O O Si Si Si O Si O O O Si O O O Si Si O O Si Si Si O Si O Si Si O O Si O Si Si O Hf O O Hf Hf Hf O O Hf Hf O O O O Hf O O O O Hf Hf Hf Hf Hf O O O O Hf Hf O O O Hf O Hf O O O Hf Hf O O Hf O O Hf O Hf O O O Hf Hf O O O O O O Hf O O O O O O O O O O Pa O O O O Pa O Pa Pa O O O O O O O Pa Pa O O Pa O O Pa O O O O", "tags": "0110111011010100010100100010011100100001110011011111110100010000010011112111221212211112112211111122211222221222112122222212122111112212221211111111111111111111111111111111", "positions_angstrom": [[2.528, 2.356, 7.915], [1.547, 6.052, 10.662], [9.807, 10.601, 14.452], [9.384, 2.866, 5.642], [4.12, 7.576, 14.846], [8.846, 2.378, 11.51], [10.483, 10.675, 16.865], [5.701, 1.542, 8.3], [5.711, 3.328, 12.323], [1.604, 7.509, 10.067], [9.777, 0.232, 5.912], [0.694, 2.472, 10.267], [1.121, 2.605, 8.689], [4.801, 3.335, 10.977], [4.651, 5.591, 5.372], [5.046, 5.304, 8.527], [5.757, 1.38, 6.687], [10.351, 9.735, 9.724], [10.267, 6.33, 7.728], [4.782, 1.659, 10.631], [6.161, 8.542, 8.03], [0.676, 4.146, 8.532], [4.884, 4.54, 14.552], [8.3, 8.687, 6.36], [2.06, 7.514, 8.513], [2.782, 2.344, 6.296], [1.791, 1.501, 15.323], [6.246, 7.569, 5.587], [6.214, 5.723, 7.495], [9.53, 10.404, 10.933], [0.14, 8.205, 10.176], [10.023, 3.446, 11.017], [2.756, 3.814, 5.608], [6.211, 10.37, 6.213], [5.082, 9.766, 9.898], [10.495, 1.789, 7.847], [9.468, 9.701, 8.366], [2.093, 6.323, 6.203], [4.251, 1.66, 6.074], [7.358, 0.902, 9.925], [1.307, 10.468, 9.625], [7.0, 8.303, 10.716], [6.706, 8.83, 6.533], [8.045, 3.649, 6.228], [4.4, 7.877, 13.276], [1.471, 6.763, 13.836], [3.29, 5.213, 6.191], [8.497, 8.59, 13.196], [7.273, 0.069, 12.251], [5.023, 6.777, 9.449], [0.655, 0.305, 15.434], [5.37, 4.156, 9.658], [5.957, 8.281, 13.055], [0.218, 4.163, 12.247], [1.117, 7.121, 7.242], [5.563, 3.195, 13.967], [1.428, 1.684, 5.647], [7.371, 4.934, 5.4], [9.78, 4.975, 8.494], [8.298, 0.886, 11.246], [6.162, 5.963, 5.889], [6.855, 2.518, 6.252], [9.676, 9.382, 6.796], [8.59, 4.231, 7.668], [10.389, 1.69, 6.216], [5.819, 8.206, 9.568], [3.717, 4.89, 7.721], [0.492, 8.458, 6.55], [7.197, 8.905, 12.279], [9.336, 4.628, 10.045], [5.794, 0.778, 9.687], [9.008, 9.154, 14.654], [3.748, 9.24, 24.282], [3.825, 4.164, 18.892], [0.267, 0.301, 20.598], [3.878, 6.654, 12.403], [1.999, 2.839, 23.852], [2.0, 8.088, 23.849], [9.089, 6.992, 20.102], [7.251, 6.799, 24.218], [7.359, 4.417, 16.943], [3.748, 5.424, 22.751], [5.5, 8.087, 23.85], [9.922, 3.198, 16.569], [2.138, 4.027, 14.179], [2.998, 5.568, 16.143], [4.22, 1.218, 18.387], [0.253, 0.174, 22.751], [7.434, 8.21, 19.997], [10.742, 5.611, 20.576], [0.247, 3.99, 24.275], [5.498, 9.554, 22.462], [2.083, 1.466, 20.139], [5.369, 1.241, 19.99], [3.325, 0.297, 14.523], [3.721, 9.725, 18.03], [0.272, 9.56, 18.614], [9.974, 7.961, 15.231], [0.25, 6.8, 24.218], [3.751, 1.55, 24.224], [2.0, 4.304, 22.46], [7.137, 4.435, 18.985], [3.107, 3.42, 15.767], [9.002, 9.558, 22.458], [2.002, 1.577, 22.27], [9.003, 6.829, 22.264], [8.999, 2.837, 23.844], [0.25, 9.242, 24.276], [9.086, 1.448, 20.16], [7.247, 3.988, 24.271], [5.496, 1.575, 22.264], [7.251, 1.548, 24.215], [7.469, 9.397, 17.92], [1.991, 6.865, 20.201], [5.499, 6.826, 22.266], [8.412, 2.835, 18.821], [5.498, 2.838, 23.845], [8.999, 4.307, 22.457], [9.005, 1.578, 22.262], [0.249, 5.423, 22.75], [2.002, 6.826, 22.266], [7.25, 0.172, 22.749], [0.346, 8.115, 20.096], [3.75, 3.991, 24.277], [8.938, 10.478, 18.835], [7.248, 5.424, 22.749], [3.75, 0.173, 22.755], [3.812, 5.781, 20.604], [2.338, 1.003, 12.616], [3.758, 9.422, 12.994], [3.723, 0.32, 20.733], [2.165, 3.26, 17.62], [2.002, 9.552, 22.458], [9.001, 8.09, 23.846], [4.077, 10.097, 16.134], [3.749, 6.799, 24.221], [0.25, 1.549, 24.221], [5.497, 4.305, 22.455], [3.465, 8.273, 19.873], [7.25, 9.24, 24.275], [7.247, 0.703, 20.636], [5.434, 5.58, 18.642], [3.233, 3.018, 20.337], [9.261, 8.101, 18.053], [2.153, 5.151, 12.507], [4.392, 2.088, 14.462], [5.634, 9.613, 18.914], [4.386, 7.659, 17.562], [6.979, 2.767, 14.614], [8.603, 6.602, 16.483], [1.973, 10.6, 18.655], [8.085, 2.342, 16.444], [5.404, 7.413, 19.867], [0.36, 2.677, 19.726], [1.696, 8.34, 17.557], [10.697, 5.831, 16.66], [6.898, 7.346, 17.567], [7.049, 6.381, 15.174], [7.02, 0.877, 17.259], [4.636, 3.891, 17.019], [5.154, 6.1, 16.272], [2.884, -0.014, 11.113], [2.142, 5.488, 18.746], [7.353, 5.646, 20.597], [1.727, 7.329, 15.726], [8.986, 5.56, 18.616], [7.898, 9.209, 15.844], [0.368, 4.266, 18.285], [1.651, 9.587, 14.931], [5.729, 3.19, 19.604], [3.297, 3.715, 11.26], [2.685, 8.486, 10.786]]}, "run_times": ["melt and quench of 2 cells with the learned potential PET-MAD, 64 runs (172 atoms): 2,159 to 5,336 s each on 4 vCPUs (AMD EPYC, Intel Xeon).", "r²SCAN relaxation, 128 runs (172 atoms): 265 to 5,356 s each on 16 vCPUs (AMD EPYC, Intel Xeon).", "HSE06 single point, 4 runs (172 atoms): 489 to 1,378 s each on 16 vCPUs (AMD EPYC, Intel Xeon)."]}